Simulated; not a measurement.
{"formula": "Ti4Nb3Pd", "space_group": "Pmmm", "property": "a calculation that gave no result", "of": {"calculation": "magnetocrystalline anisotropy", "settings": {"functional": "r2SCAN", "self-consistent": false}}, "method": {"name": "magnetocrystalline anisotropy, for the crystal as relaxed in r²SCAN", "program": "dft"}, "caution": "The crystal's structure or ground state is in some doubt; see the notes after the results.", "structure": {"cell": {"a": 3.25, "b": 4.544, "c": 9.152}, "sites": [["Ti", "1a", 0, 0, 0], ["Ti", "1c", 0, 0, 0.5], ["Ti", "2r", 0, 0.5, 0.2597], ["Nb", "1f", 0.5, 0.5, 0], ["Nb", "2s", 0.5, 0, 0.2509], ["Pd", "1h", 0.5, 0.5, 0.5]], "relaxed_in": "r²SCAN", "starting_structure": "a calculated one from the Alexandria database"}, "ground_state": {"method": "r²SCAN", "program": "dft", "energy_above_hull_meV_per_atom": 66, "magnetic_order": "antiferromagnetic"}, "notes_on_the_results": {"notes": ["The anisotropy is not settled, since the spins' response to spin–orbit coupling could not be solved.", "The remaining notes are on the crystal's structure and ground state.", "DFT often gives a metal weak moments that the real one lacks, so this one's may not be real."]}, "run_times": {"this_calculation": ["r²SCAN single point with force-theorem magnetic anisotropy, stopped by an error (16 atoms, 128 k-points, spin-polarised): 44 s on 16 vCPUs (AMD EPYC)."]}}